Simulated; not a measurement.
{"formula": "RaGe7P12", "space_group": "R-3", "property": "electric field gradients and quadrupole couplings", "method": {"name": "r²SCAN", "program": "dft", "known_error": "In our tests on 74 crystals, 83 quadrupole couplings of various elements lay typically 10% from the measured ones, and within 25% four times in five, though small ones can be far off."}, "notes": ["The gradients are for atoms at rest. Vzz is the tensor's principal value of largest size. A coupling is the size of eQVzz/h, for the isotope's tabulated quadrupole moment Q (Stone, IAEA, INDC(NDS)-0833, 2021). A site's number counts its element's sites in the structure's order.", "We haven't compared a gradient at Ra with measurement, so the known error doesn't cover it.", "The values leave out spin–orbit coupling.", "The remaining notes are on the crystal's structure and ground state.", "Nearly all the compounds of Ra from which the hull is built are copies of like elements' compounds, so a missing competing phase is likelier than usual.", "The gap in r²SCAN is typically 20 to 30% too narrow, by our tests."], "caution": "Some of these results are doubtful; see the notes after them.", "structure": {"cell": {"a": 12.755, "c": 9.414}, "sites": [["Ra", "3a", 0, 0, 0], ["Ge", "3b", 0, 0, 0.5], ["Ge", "18f", 0.0293, 0.4281, 0.046], ["P", "18f", 0.0043, 0.5701, 0.7077], ["P", "18f", 0.0672, 0.8942, 0.6794]], "relaxed_in": "r²SCAN", "starting_structure": "a guess, made by putting other elements into another crystal's structure, with its cell estimated from like compounds, by learned potentials and a fit to DFT's volumes"}, "values": {"sites": {"Ra": {"Vzz_1e21_V_per_m2": -8.02, "asymmetry": 0.0}, "Ge1": {"Vzz_1e21_V_per_m2": 2.43, "asymmetry": 0.0, "Vzz_axis": "along c", "isotope": "73Ge", "quadrupole_coupling_size_MHz": 11.5, "highest_NQR_line_MHz": 1.92}, "Ge2": {"Vzz_1e21_V_per_m2": -2.63, "asymmetry": 0.74, "Vzz_axis": "at 43° to its shortest bond (to P)", "isotope": "73Ge", "quadrupole_coupling_size_MHz": 12.5, "highest_NQR_line_MHz": 1.98}, "P1": {"Vzz_1e21_V_per_m2": -6.41, "asymmetry": 0.17}, "P2": {"Vzz_1e21_V_per_m2": -7.33, "asymmetry": 0.82}}}, "ground_state": {"method": "r²SCAN", "program": "dft", "energy_above_hull_meV_per_atom": 0, "magnetic_order": "none"}, "notes_on_the_results": {"notes": ["By Löwdin's projections, Ge1's p orbital along the axis of Vzz holds 0.77 electrons, and the two across it 0.82 each on average; Ge2's p orbital along the axis of Vzz holds 0.88 electrons, and the two across it 0.82 each on average. These counts move charge from anions to cations, so they compare only between sites with like neighbours, and to about 0.03 electron. In our tests an imbalance of under 0.2 electron followed the gradient poorly.", "Where the asymmetry is near 1, Vzz's sign and axis say little."]}, "run_times": {"this_property": ["r²SCAN single point with electric field gradients (20 atoms, 100 k-points): 11 s on 16 vCPUs (Intel Xeon).", "r²SCAN single point (20 atoms, 100 k-points): 18 s on 16 vCPUs (Intel Xeon).", "Together these used 7.7 vCPU-minutes."]}}